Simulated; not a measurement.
{"molecule": "GaCl2Br", "what": "The cross section and rate for the ionisation of bromodichlorogallium by electrons, with its polarisability, in the gas", "formula": "BrCl2Ga", "about": "Each species is calculated as one molecule in vacuum, in its lowest form found. Molecules are chosen to fill series, and some have never been made.", "series": ["The ions of MCl2Br, in the gas", "The ions of GaBrX2, in the gas", "The ions of GaCl2X, in the gas", "The ions of GaClₙBr, in the gas", "The ions of GaCl₃₋ₙBrₙ, in the gas"], "method": {"structure": "The lowest form found of the neutral, a singlet, from starts that the learned potential OrbMol-v2 proposed. It was relaxed in ωB97X-D3(BJ), in PySCF.", "cross_section": "The binary-encounter-Bethe (BEB) model of Kim and Rudd (Phys. Rev. A 50, 3954), a formula with no fitted constant, on the binding and kinetic energies of Hartree–Fock orbitals from PySCF 2.15.1. Those are in def2-TZVP. The level with the largest share (94%) of the orbital that ωB97X-D3(BJ)'s ion lacks is moved to ωB97M-V's vertical ionisation energy, as is any that lies above that, and the others keep Hartree–Fock's energies, which are often too deep. The rates depend strongly on those levels, so they're rougher than the peak. It's the total over all the ions that a collision gives, but leaves out excitation followed by autoionisation. Orbitals of like energies are listed together. Atoms beyond Ne have that basis uncontracted, and SBKJC core potentials, after Huo and Kim (Chem. Phys. Lett. 319, 576). Ionisation from those cores is left out.", "on_G₀W₀'s_levels": "The same sum, on ωB97X-D3(BJ)'s orbitals in that basis, with their binding energies from PySCF's G₀W₀ (density-fitted, by analytic continuation), and with no level moved. Each estimates a band of the photoelectron spectrum, without spin–orbit coupling, though beyond about 20 eV a real band often breaks up into satellites. Levels that DFT puts deeper than 40 eV only keep DFT's energies, and are marked so. A level's make-up is Löwdin's, in the free atoms' orbitals.", "dipole_and_polarisability": "ωB97M-V without its VV10 term, in PySCF, with all electrons in x2c-TZVPPall and diffuse functions. The polarisability is the electronic part alone, from the dipole in small static fields."}, "checks_against_measurements": ["On 13 measured peak cross sections of main-group molecules (etchants, CO2 and halides of Si, Ga, Ge and Sn), BEB on Hartree–Fock's levels is off by a mean of 1.54 Å² (20.6%), and it misses the limits that were set beforehand (20% in values, 50% in their differences, and 85% of those with the right sign). Its mean signed error is -9.8%, and its largest is 3.71 Å². Its differences between related molecules are 38% off, and 10 of the 11 that are clearly not zero have the right sign. On those 13, BEB on G₀W₀'s levels is off by 22.7%, and misses the limits too. On 7 more (alcohols, oxides of nitrogen and C2H2), which are too few to judge, the two are off by 12.5% and 20.6%, or 16.1% and 19.5% with a rough value for SiMe4.", "The rates, and the cross sections away from the peak, aren't checked.", "On 240 measured photoelectron bands up to 20 eV, of 50 small closed-shell molecules with no metal (matched in order), G₀W₀ is off by a mean of 0.24 eV (1.6%) and at most 1.0 eV, which passes the limit of 3% that was set beforehand. On 58 measured first bands of closed shells, many with heavy atoms, G₀W₀ is off by a mean of 0.15 eV (1.3%) and at most 0.5 eV, which passes the limit of 3% that was set beforehand. Radicals' aren't checked.", "On 16 measured polarisabilities (of hydrides, halides, three metallocenes and OsO4), ωB97M-V is off by a mean of 0.31 Å³ (3.6%), which passes the limit of 6% that was set beforehand, as do its trends. It had no case like this one, so this counts as unchecked."], "vertical_ionisation_energy_eV": {"ωB97M-V": 11.25, "PBE0-D3(BJ)": 11.02, "r²SCAN-D4": 10.77, "B2GP-PLYP-D3(BJ)": 11.28, "CCSD(T)": 11.34}, "Hartree–Fock_orbitals_[binding_eV,kinetic_eV,electrons]": [[11.9, 20.2, 2, "moved to the ionisation energy"], [12.1, 19.2, 2], [12.8, 26.9, 4], [13.1, 24.6, 2], [13.6, 21.4, 2], [14.3, 21.0, 2], [14.6, 25.3, 2], [17.1, 22.2, 2], [28.4, 21.3, 2], [29.5, 30.6, 2], [30.0, 27.0, 2], [34.7, 344.6, 10], [125.8, 166.7, 6], [181.7, 88.5, 2]], "BEB_cross_section_Å²": {"12 eV": 0.0933, "15 eV": 1.46, "20 eV": 4.59, "30 eV": 8.5, "50 eV": 11.6, "70 eV": 12.1, "100 eV": 11.6, "200 eV": 9.15, "500 eV": 5.44, "1000 eV": 3.35}, "its_peak": {"eV": 70, "Å²": 12.1}, "BEB_rate_coefficient_for_Maxwellian_electrons_m³_per_s": {"kT = 2 eV": {"value": 1.9e-16, "with_the_methods'_highest_and_lowest_ionisation_energies": [1.9e-16, 2.1e-16]}, "kT = 3 eV": {"value": 2e-15, "with_the_methods'_highest_and_lowest_ionisation_energies": [2e-15, 2.1e-15]}, "kT = 5 eV": {"value": 1.5e-14, "with_the_methods'_highest_and_lowest_ionisation_energies": [1.5e-14, 1.6e-14]}, "kT = 10 eV": {"value": 8.4e-14, "with_the_methods'_highest_and_lowest_ionisation_energies": [8.3e-14, 8.6e-14]}}, "on_G₀W₀'s_levels": {"G₀W₀_levels_[binding_eV,kinetic_eV,electrons,make-up]": [[11.5, 20.7, 4, "85% Br 4p"], [12.2, 28.7, 4, "83% Cl 3p"], [12.3, 25.8, 2, "99% Cl 3p"], [12.9, 21.3, 2, "77% Cl 3p"], [13.5, 21.7, 2, "47% Cl 3p, 37% Br 4p"], [13.8, 26.1, 2, "80% Cl 3p"], [16.2, 23.1, 2, "45% Cl 3p, 27% Ga 4s"], [24.6, 54.1, 2, "68% Br 4s"], [25.1, 82.7, 2, "70% Cl 3s"], [25.7, 84.2, 2, "58% Cl 3s"], [28.4, 292.8, 6, "84% Ga 3d"], [28.5, 354.3, 4, "100% Ga 3d"], [107.6, 165.6, 6, "100% Ga 3p", "DFT's"], [158.4, 87.9, 2, "100% Ga 3s", "DFT's"]], "BEB_cross_section_Å²": {"12 eV": 0.112, "15 eV": 1.94, "20 eV": 5.3, "30 eV": 9.44, "50 eV": 12.5, "70 eV": 13.0, "100 eV": 12.5, "200 eV": 9.88, "500 eV": 5.92, "1000 eV": 3.66}, "its_peak": {"eV": 69, "Å²": 13.0}, "BEB_rate_coefficient_for_Maxwellian_electrons_m³_per_s": {"kT = 2 eV": 2.4e-16, "kT = 3 eV": 2.4e-15, "kT = 5 eV": 1.8e-14, "kT = 10 eV": 9.4e-14}, "agreement": "Its first level, at 11.42 eV, is 1% above ωB97M-V's vertical ionisation energy without its spin–orbit shift. Its peak is 8% above that on Hartree–Fock's levels, and its rate at kT = 3 eV is 22% above theirs."}, "in_ωB97M-V": {"dipole_moment_D": 0.36, "mean_polarisability_Å³": 11.4}, "atoms_in_ωB97X-D3(BJ)_Å": "Ga 0.000 0.000 0.000; Cl 0.559 -1.282 -1.580; Cl -0.028 2.086 -0.319; Br -0.568 -0.847 1.999", "run_times": ["ωB97X-D3(BJ) relaxations of a neutral species, with its vibrations, and its single points in four functionals and with spin–orbit coupling, and its ions at that structure, its Hartree–Fock orbitals and its dipole in small fields, in PySCF (4 atoms): 317 s on 4 vCPUs (AMD EPYC).", "ωB97X-D3(BJ) single points of a neutral and its cation, with the neutral's Hartree–Fock orbitals and G0W0 levels, in PySCF (4 atoms): 75 s on 4 vCPUs (AMD EPYC)."]}